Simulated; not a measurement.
{"formula": "Zn2SnTe4", "space_group": "P-42m", "property": "Bader charges", "method": {"name": "r²SCAN+rVV10, with Bader's analysis of the density", "program": "our DFT code", "known_error": "In our tests on over 100 crystals, our DFT code's and VASP's mean charges of an element differed by 0.01 e in the median, and by about 0.3 e at most, in perchlorates, where our DFT code's match a calculation with all the electrons."}, "notes": ["A Bader charge is not an oxidation state: in a salt it's usually smaller, and in an alloy it also counts how the atoms share the space.", "Our own script averages the atoms' charges, and gives any maximum of the density on a bond between two like atoms of a non-metal or metalloid to those atoms.", "Electrons between the atoms, as in an electride, count as an atom's unless the density has a maximum there.", "The values leave out spin–orbit coupling."], "caution": "The crystal's structure or ground state is in some doubt; see the notes after the results.", "structure": {"cell": {"a": 6.055, "c": 6.008}, "sites": [["Zn", "2e", 0.5, 0, 0], ["Sn", "1b", 0.5, 0.5, 0.5], ["Te", "4n", 0.2241, 0.2241, 0.257]], "relaxed_in": "r²SCAN+rVV10", "starting_structure": "a calculated one from the Alexandria database"}, "values": {"mean_charges_e": {"Zn": 0.56, "Sn": 0.8, "Te": -0.48}, "mean_basin_volumes_Å3": {"Zn": 17.1, "Sn": 25.8, "Te": 40.0}}, "ground_state": {"method": "r²SCAN+rVV10", "program": "our DFT code", "energy_above_hull_meV_per_atom": 30, "magnetic_order": "none"}, "notes_on_the_results": {"notes": ["The remaining notes are on the crystal's structure and ground state.", "The ground state's bands, in r²SCAN+rVV10, touch or overlap only slightly, and that functional can close a real gap."]}, "run_times": {"this_property": ["Our DFT code, r²SCAN+rVV10 single point with Bader charges (7 atoms, 392 k-points): 26 s on 4 vCPUs (AMD EPYC)."]}}